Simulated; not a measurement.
{"formula": "Au2Al2Se3S", "space_group": "C2", "property": "spin–orbit splittings at the band edges", "method": {"name": "r²SCAN with spin–orbit coupling", "program": "dft", "known_error": "In our tests on 11 semiconductors with no atom heavier than tellurium, r²SCAN's split-off energies were typically 5% under the measured ones (in Carrier and Wei, arXiv:cond-mat/0403409), while its gaps are usually too narrow, and its spin splittings have had only one test against measurement (Sakano et al., arXiv:1205.3005)."}, "notes": ["The bands, and so the gap, were made self-consistent with spin–orbit coupling, with no atom moved.", "Coordinates of k are in the reciprocal axes of the conventional cell.", "The remaining notes are on the crystal's structure and ground state.", "The gap in r²SCAN is typically 20 to 30% too narrow, by our tests.", "With spin–orbit coupling a gap in r²SCAN is usually too narrow, so it needn't be nearer the real one than the gap without."], "caution": "The crystal's structure or ground state is in some doubt; see the notes after the results.", "values": {"r²SCAN_gap_without_the_coupling_eV": 2.28, "r²SCAN_gap_with_the_coupling_eV": 2.14, "valence_top_at": "near k = (0.99, 0.01, −0.29)", "conduction_bottom_at": "near k = (0.01, 0.07, 0)", "valence_spin_splitting_meV": 170, "conduction_spin_splitting_meV": 51}, "structure": {"cell": {"a": 12.043, "b": 6.035, "c": 6.051, "beta": 120.71}, "sites": [["Au", "4c", 0.1336, 0, 0.7024], ["Al", "4c", 0.1249, 0.4893, 0.3547], ["Se", "2a", 0, 0.7211, 0], ["Se", "4c", 0.226, 0.1908, 0.2524], ["S", "2b", 0, 0.3138, 0.5]], "relaxed_in": "r²SCAN", "starting_structure": "a calculated one from the Open Quantum Materials Database"}, "ground_state": {"method": "r²SCAN", "program": "dft", "energy_above_hull_meV_per_atom": 95, "magnetic_order": "none"}, "notes_on_the_results": {"notes": ["Without the coupling, neither edge is a threefold level that lies clear of the other bands, so no split-off energy is given.", "Spins at the valence edge: the band's two branches lie 165 meV apart, with their spins along [1 0 1]. The edge is a valley away from the k-points at which time reversal makes them meet, so it has no linear coefficient. Of such points the band comes nearest to the edge at the zone-boundary point k = (1, 0, 0), 27 meV lower, near which its branches part by 2αk, with α of 0.51 eV Å along [1 0 −1], 0.10 along [0 1 0], and 0.05 at right angles to both.", "Spins at the conduction edge: the band's two branches lie 51 meV apart. The edge lies 0.071 Å⁻¹ from Γ, where time reversal makes them meet, and 32 meV lower than the band there. The mean of the two branches is lower at the edge too, and without the coupling the edge already lies 0.06 Å⁻¹ from Γ. So it has been moved by something besides the splitting, and no linear coefficient describes it. Close to Γ the band's branches part by 2αk, with α of 0.57 eV Å along [0 1 0], 0.26 along [1 0 1], and 0.10 at right angles to both, which doesn't count as the edge's.", "The remaining notes are on the crystal's structure and ground state.", "The crystal's relaxation moved far from the starting structure."]}, "run_times": {"this_property": ["r²SCAN+SOC single point with band energies (8 atoms, 60 k-points, with a search for the band edges over many further k-points): 62 s on 16 vCPUs (Intel Xeon)."]}}